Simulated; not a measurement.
{"formula": "Cu8GaGe2", "space_group": "Immm", "property": "plasma frequency and Fermi velocity", "method": {"name": "r²SCAN", "program": "The DFT code and BoltzTraP2 26.3.1", "known_error": "In our tests on 28 metals, its plasma frequencies missed the measured ones by 13% in the median and were mostly too high, most of all in the magnets Fe and FeSn, at 1.7 and 2.6 times the measured."}, "notes": ["BoltzTraP2 interpolated the bands from 4703 irreducible k-points. The sums over the Fermi surface are at 300 K, without spin–orbit coupling. The plasma frequency is Drude's, unscreened. All electrons are taken to have one mean free path λ, which isn't calculated. Correlations that make electrons heavier are left out."], "values": {"plasma_frequency_eV": 6.05, "rms_fermi_velocity_1e5_m_per_s": 8.2, "resistivity_times_mean_free_path_1e-16_ohm_m2": 11.8, "lowest_plasma_frequency_eV": 5.48, "highest_plasma_frequency_eV": 6.79, "resistivity_times_mean_free_path_along_best_axis_1e-16_ohm_m2": 9.48, "resistivity_times_mean_free_path_along_worst_axis_1e-16_ohm_m2": 14.0}, "structure": {"cell": {"a": 3.901, "b": 6.276, "c": 11.563}, "sites": [["Cu", "4g", 0, 0.2776, 0], ["Cu", "4i", 0, 0, 0.1633], ["Cu", "8l", 0, 0.2292, 0.3457], ["Ga", "2b", 0, 0.5, 0.5], ["Ge", "4j", 0.5, 0, 0.3221]], "relaxed_in": "r²SCAN", "starting_structure": "a calculated one from the Alexandria database"}, "ground_state": {"method": "r²SCAN", "program": "dft", "energy_above_hull_meV_per_atom": 57, "magnetic_order": "none"}, "notes_on_the_results": {"notes": ["The plasma frequency is 6.79 eV along a, 5.79 along b and 5.48 along c, with a root mean square of 6.05. On their own k-mesh, these sums have 0.27 states per eV and atom at the Fermi level.", "The resistivity times λ is 9.48 × 10⁻¹⁶ Ω m² along a, 13.1 along b and 14.0 along c, with a harmonic mean of 11.8."]}, "run_times": {"this_property": ["r²SCAN single point with band energies, 15 runs (11 atoms, 320 k-points): from 9 s (bands at 93 k-points) to 37 s (bands at 784 k-points) on 16 vCPUs, summing to 5.9 min.", "BoltzTraP2, band interpolation and Boltzmann transport, 4 runs (11 atoms, 6 bands): from 9 s (93 irreducible k-points) to 21 s (1,737 irreducible k-points) on 4 vCPUs (AMD EPYC), summing to 55 s.", "BoltzTraP2, band interpolation and Boltzmann transport (11 atoms, 6 bands, 4,703 irreducible k-points): 69 s on 32 vCPUs (AMD EPYC).", "Together these used 2.2 vCPU-hours."]}}